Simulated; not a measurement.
{"formula": "CoGaAl2", "space_group": "Cmcm", "property": "orbital make-up of the electronic states", "method": {"name": "r²SCAN, with Löwdin's projections of the states", "program": "our DFT code", "known_error": "In our tests on 61 crystals, our DFT code and VASP agreed within 0.05 eV on a centre and 1 point on a share nine times in ten, but another choice of orbitals often changes a share by 10 to 60% of itself, and typically moves a centre by 0.1 eV, or by 0.3 for an early metal's d and 0.7 for a metal's p."}, "notes": ["Our DFT code projects the states on free atoms' orbitals, made orthogonal by Löwdin's method, and our own script averages over energy, so counts and shares are approximate.", "A shell's centre is the mean energy of the middle 80% of its filled states, over all its element's atoms, and its marks are the means around their 10% and 90% points. Its count includes its share of the bonds, so a formally empty shell has one too.", "Energies are from the Fermi level, and states are counted down to −12 eV, or −17 for Ga 4s, Ga 4p and Al 3p. A shell may have gaps between its marks, so its centre is a mean and needn't be a level. Weight in a distant band can pull a mark far out, and the centre too.", "Densities of states are of both spins, and are converged to about 5%, except beside narrow peaks and in dips. Those at the Fermi level are averaged over about 0.1 eV, so beside a steep edge they take in its tail.", "The rest of the states lies in shells that aren't named, such as most elements' outer s, or in no orbital, as between the atoms. Most metals' empty p shells aren't projected on, so their neighbours' counts and shares take in part of that weight.", "The remaining notes are on the crystal's structure and ground state.", "r²SCAN puts the magnetic metals Cr, Fe and Co too low in energy beside many of their compounds, so one that has been made can seem unstable, most of all where that element is among its competing phases.", "r²SCAN can give a metal moments that are too large, or that the real one lacks, and can choose the wrong order."], "structure": {"cell": {"a": 2.981, "b": 9.181, "c": 8.095}, "sites": [["Co", "4c", 0, 0.2416, 0.25], ["Ga", "4c", 0, 0.957, 0.25], ["Al", "8f", 0, 0.3613, 0.5431]], "relaxed_in": "r²SCAN", "starting_structure": "a calculated one from the Alexandria database"}, "values": {"filled_shells": {"Co 3d": {"electrons_per_atom": 8.0, "centre_eV": -2.16, "lower_mark_eV": -3.8, "upper_mark_eV": -1.1}, "Ga 4s": {"electrons_per_atom": 1.1, "centre_eV": -6.48, "lower_mark_eV": -10.6, "upper_mark_eV": -1.9}, "Ga 4p": {"electrons_per_atom": 2.1, "centre_eV": -4.6, "lower_mark_eV": -9.1, "upper_mark_eV": -1.6}, "Al 3p": {"electrons_per_atom": 2.2, "centre_eV": -4.46, "lower_mark_eV": -9.3, "upper_mark_eV": -1.1}}, "states_at_the_fermi_level_per_eV_per_atom": 0.19, "mean_states_per_eV_per_atom_in_ranges_from_the_fermi_level": {"−1.5 to 0 eV": 0.47, "−0.3 to 0 eV": 0.16, "0 to 0.3 eV": 0.3, "0 to 1.5 eV": 0.37}, "shares_at_the_fermi_level_percent": {"Co 3d": 38, "Al 3p": 29, "Ga 4p": 11, "Ga 4s": 9, "the rest": 12}, "states_at_the_fermi_level_per_eV_per_atom_of_its_element": {"Co 3d": 0.29, "Ga 4s": 0.069, "Ga 4p": 0.085, "Al 3p": 0.11}}, "ground_state": {"method": "r²SCAN", "program": "our DFT code", "energy_above_hull_meV_per_atom": 98, "magnetic_order": "antiferromagnetic"}, "notes_on_the_results": {"notes": ["Within 1.5 eV of the Fermi level the density of states, per eV and atom and averaged over about 0.1 eV, is highest (1.03) at −1.40 eV. Within 1.5 eV of the Fermi level it is lowest (0.15) at −0.10 eV."]}, "run_times": {"this_property": ["Our DFT code, r²SCAN single point with density of states (8 atoms, 720 k-points, 4,232-point k-mesh for the density of states, spin-polarised): 83 s on 16 vCPUs (AMD EPYC)."]}}